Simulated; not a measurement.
{"formula": "BiCuO2", "space_group": "P2_1/m", "property": "point defect", "of": {"defect": "interstitial Bi"}, "method": {"name": "r²SCAN+rVV10 supercell at one k-point, searched from several starting structures in PBEsol, relaxed in VASP, given its energies by single points in our DFT code, corrected for its size, and set against HSE06's band edges", "program": "VASP 6.6.1 for the supercells' structures, with our DFT code for their energies, our DFT code for the band edges and the permittivity, and pydefect 0.10.1 for the correction", "known_error": "This sort of defect wasn't checked systematically, but donors' levels deeper than 0.1 eV were 0.4 eV from measured ones on average, and anion vacancies' 0.6 eV; formation energies were 0.5 eV off for Schottky and Frenkel pairs, nearly all in halides, and a like calculation of neutral oxygen vacancies was 0.8 eV off. All those tests but the oxygen vacancies' had VASP's energies for the supercells, and not our DFT code's. The cells weren't relaxed again in our DFT code, which would usually change the energies only slightly. A capture's relaxation and emission peak are more sensitive to that."}, "notes": ["Charges from +3 to −1 were calculated, in a supercell of 64 atoms whose images lie 9.7 Å apart. There, at one mean-value k-point, away from Γ, VASP relaxed 23 defect structures with PBEsol, and then, with r²SCAN+rVV10, the best at each charge that the defect held. A relaxation stops, often at its first step in the second functional, once it is predicted to gain under 4 meV more in the first or 8 meV in the second, and that gain is counted. One that runs out of steps may have up to 50 meV left. The size correction (after Kumagai and Oba) uses a static permittivity of 7 to 37 by axis.", "Each charge's spin was chosen at a k-point that splits degenerate levels, and in PBEsol unless another came close there, so a higher one may be the true one. Only its likeliest places were calculated, so a lower one may have been missed. Only the nearest neighbours are listed, so longer bonds may be left out.", "The remaining notes are on the crystal's structure and ground state.", "r²SCAN binds monovalent Cu in oxides too weakly against divalent Cu and the metal, by about 0.1 eV for each Cu atom in our test against measurement. So it makes Cu₂O unstable against CuO and Cu, though the real one is stable.", "r²SCAN+rVV10 puts Cu's and Ag's filled d levels too high, so such a compound's gap is typically 0.8 to 1.5 eV too narrow, and can close."], "caution": "Some of these results are doubtful; see the notes after them.", "values": {"host_band_gap_eV": 1.83, "stable_charges": null, "transition_levels": [{"charges": "+3/+1", "above_valence_band_eV": null, "below_conduction_band_eV": null}, {"charges": "+1/-1", "above_valence_band_eV": 1.49, "below_conduction_band_eV": 0.34}], "formation_energy_with_fermi_level_at_valence_band_top_eV": {"+3": null, "+1": 1.62, "0": 3.12, "-1": 4.59}, "formation_energy_with_fermi_level_in_mid_gap_eV": 2.53, "growth_for_these_energies": {"favours_the_defect": "most", "chemical_potentials_from_elements_at_0_K_eV": {"Bi": -0.7}, "in_equilibrium_with": ["the phases into which the crystal would decompose, in its place", "elemental Cu", "solid Bi₂CuO₄ from the Materials Project", "solid Bi₂O₃ from the Materials Project"]}, "opposite_growth": {"chemical_potentials_from_elements_at_0_K_eV": {"Bi": -1.04}, "in_equilibrium_with": ["the phases into which the crystal would decompose, in its place", "elemental Cu", "solid Bi₂CuO₄ from the Materials Project", "solid CuO from the Materials Project"], "adds_to_formation_energy_eV": 0.35}, "capture_of_a_carrier": {"charge_before": -1, "captures": "hole", "zero_phonon_line_eV": 1.48, "relaxation_energy_eV": 0.41, "mean_phonon_energy_meV": 26, "huang_rhys_factor": null, "classical_barrier_to_nonradiative_capture_eV": null, "emission_peak_if_radiative_eV": 1.07, "emission_width_at_300_K_eV": 0.36}}, "structure": {"cell": {"a": 6.019, "b": 3.559, "c": 6.624, "beta": 117.71}, "sites": [["Bi", "2e", 0.0864, 0.25, 0.2723], ["Cu", "2e", 0.4667, 0.25, 0.8393], ["O", "2e", 0.1248, 0.25, 0.6964], ["O", "2e", 0.7994, 0.25, 0.9205]], "relaxed_in": "r²SCAN+rVV10", "starting_structure": "a calculated one from the Materials Project"}, "ground_state": {"method": "r²SCAN+rVV10", "program": "our DFT code", "energy_above_hull_meV_per_atom": 63, "magnetic_order": "none"}, "notes_on_the_results": {"notes": ["Aligned by the mean electrostatic potential, HSE06's valence-band top lies 0.66 eV below r²SCAN+rVV10's, and its conduction-band bottom 0.21 eV above r²SCAN+rVV10's, whose gap is 0.96 eV with the supercell's settings. These values leave out spin–orbit coupling, which narrows the ground state's gap by 0.07 eV. Unless it is said below, a deep level stays put while those edges move, so its depth changes by that edge's shift.", "The formation energies and levels are from single points in our DFT code with r²SCAN+rVV10, at the same k-point, on the structures that VASP relaxed: the perfect cell's and the defect's at charges of +3, +2, +1, 0 and −1. The elements' energies are our DFT code's too, as the chemical potentials are. The structures, the spins, the orbitals that decide which states count and the relaxation that follows a capture are VASP's. So are r²SCAN's own gap and band edges above.", "The level (+1/−1) takes more than one electron at once, but there the charge 0 lies 0.01 eV higher, so near that a negative U isn't shown.", "At a charge of +3, it has 2 O at 2.13 to 2.17 Å, and one Cu atom has moved 1.5 Å away from it. At a charge of +1, it has 4 O at 2.29 to 2.54 Å, and one Bi atom has moved 1.4 Å away from it. At a charge of −1, it has 4 O at 2.58 to 3.14 Å, 3 Cu at 2.68 to 2.98 Å and 1 Bi at 2.91 Å, and one Bi atom has moved 1.2 Å away from it.", "These energies put the crystal 63 meV per atom above its competing phases of other formulas, so it is taken as level with them, which narrows the chemical potentials' range or fixes them. From its element at 0 K, whatever else that would form, it costs 0.70 eV less.", "At a charge of −1 the defect can capture a hole from the valence-band top, which frees 1.48 eV. The atoms then move, by 7.1 amu^½ Å in mass-weighted distance, and give 0.41 eV to phonons, so the emission peaks at 1.07 eV. Of that relaxation, 0.20 eV is the correction for the cell's size, mostly for the ions' polarisation beyond it. The motion and its forces are only those within the cell. By the forces that set off that motion, the phonons' mean energy is 26 meV. That makes the band 0.25 eV wide at half its height in the cold, and 0.36 eV at 300 K. The classical barrier to capture and the Huang–Rhys factor are too sensitive to the small forces that were left on the initial structure to be given. Any error in HSE06's gap passes into these energies. This capture is at the level (0/−1), 1.48 eV above the valence-band top and 0.35 eV below the conduction-band bottom. That isn't among the levels above, since the state at a charge of 0 seems to miss being stable by 0.01 eV (which isn't settled) where it comes nearest. In that state, with one unpaired electron and 42% of the atoms' spin on one Bi, it has 2 O at 2.38 to 2.80 Å and 3 Cu at 2.74 to 2.85 Å, and one Bi atom has moved 1.4 Å away from it. Stiff modes rule the phonons' mean energy, and far softer ones the atoms' motion, so a Huang–Rhys factor made from that energy couldn't be trusted. In our tests in GaN, this method's emission peaks were 0.15 to 0.9 eV too low.", "The search stops at a charge of +3, though the defect has more electrons to lose. So a level may be missing, and the formation energy too high where the Fermi level is low. At a charge of −1, besides the usual starting structures, one of the structures began with this Bi in the void that it takes at a charge of +1. No such starting structure gave a lower state that holds its charge.", "This method gives each carrier all of its band edge's move from r²SCAN to HSE06, or none of it, though a carrier may really take a part. Carriers that several atoms near the defect share are given none, which may leave the calculated state too low at a charge of +3. Carriers in a wide orbital are given all of it, which raises the calculated state by 0.7 eV at a charge of +2, and may be too much. So the energy at a charge of +3 or +2 turns on that, and isn't settled. That leaves the list of stable charges and the level (+3/+1) unsettled.", "These numbers aren't settled, and are only for information. The charges that came out stable are +3, +1 and −1. With the Fermi level at the valence-band top, the formation energy came out at 0.11 eV at a charge of +3 and 1.41 eV at +2. Counted from the valence-band top, the runs put the level (+3/+1) at 0.75 eV.", "O₂ is taken as no richer than at 1000 K and 1 bar, and all else is at 0 K. No growth is in equilibrium with so unstable a crystal. Its own atoms' chemical potentials are on average 0.06 eV higher than those that are used, and one element's may be many times that, which would shift the formation energies, but not the levels.", "The remaining notes are on the crystal's structure and ground state.", "Learned potentials relaxed some other structures of this formula and put them higher, and DFT didn't calculate them, so one may still be lower."]}, "run_times": {"this_property": ["Our DFT code, r²SCAN single point, 2 runs (8 atoms): 7 s (80 k-points) and 12 s (288 k-points) on 4 vCPUs (AMD EPYC).", "Our DFT code, r²SCAN single point with band energies, 3 runs (8 atoms, 80 k-points): from 9 s (bands at 42 k-points) to 17 s (bands at 153 k-points) on 4 vCPUs (AMD EPYC), summing to 35 s.", "Our DFT code, HSE06 single point with band energies (8 atoms, 128 k-points, bands at 2 k-points): 60 s on 16 vCPUs (AMD EPYC).", "Our DFT code, r²SCAN single point with band energies (8 atoms, 150 k-points, bands at 4 k-points): 9 s on 4 vCPUs (AMD EPYC).", "Our DFT code, r²SCAN DFPT Γ-point phonons, permittivity and Born charges with their ground state (8 atoms, 180 k-points, further k-points of its own for the field's response): 44 s on 16 vCPUs (AMD EPYC).", "pydefect, finite-size charge corrections, 27 runs: 2 to 5 s each on 4 vCPUs, summing to 61 s.", "Our DFT code, r²SCAN+rVV10 single point, 6 runs (1 k-point): from 30 s (65 atoms, charged cell) to 70 s (65 atoms, spin-polarised, charged cell) on 4 vCPUs (Intel Xeon), summing to 4.5 min.", "Our DFT code, r²SCAN+rVV10 single point with band energies (8 atoms, 150 k-points, bands at 4 k-points): 10 s on 4 vCPUs (Intel Xeon).", "Its runs, timed or not, include those on the perfect crystal, and any on an element, but not those behind its hull of competing phases."]}}